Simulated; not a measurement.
{"formula": "Bi6RuO12", "space_group": "P-1", "property": "surface energy and work function", "of": {"face": "(1 -1 0)", "termination": "Bi, with O at 0.41 Å beneath it as cut"}, "method": {"name": "r²SCAN on a slab", "program": "dft", "known_error": "In our r²SCAN tests on four faces of Fe and Ni, work functions were 0.25 to 1.0 eV too low, and Fe's mean surface energy matched measurement; other magnets' are untested."}, "notes": ["The slab was started in the crystal's magnetic order, and no other was tried at the face.", "The surface stress is rough: in our test on one face of a metal, it went from 0.8 to 1.9 N/m with the mesh and the thickness.", "The moments are sizes, for each element's outermost atoms, however deep those lie. Each is within a sphere whose radius is about 0.4 of its atom's shortest bond, so a change in that bond at the face changes the value by that alone.", "The cut breaks 7.2 Bi–O (2.62 to 2.65 Å) bonds per nm², besides 14.4 Bi–O (2.70 to 2.86 Å) contacts, for the two new faces together.", "The slab is bare and stoichiometric. A learned potential (PET-OMat) chose its cut and starting positions, from which r²SCAN relaxed it. A reconstruction may have been missed, and no other thickness was tried.", "The values leave out spin–orbit coupling.", "The remaining notes are on the crystal's structure and ground state.", "Without a U, r²SCAN can turn an insulating oxide or halide with moments into a metal.", "The magnetic orders were compared without spin–orbit coupling, which is strong on Ru, and can change which is lowest.", "r²SCAN can give a metal moments that are too large, or that the real one lacks, and can choose the wrong order."], "caution": "Some of these results are doubtful; see the notes after them.", "values": {"surface_energy_J_per_m2": 0.29, "work_function_eV": 4.46, "tensile_surface_stress_averaged_over_directions_N_per_m": 0.4, "outer_atoms_move_out_from_slab_middle_A": {"Bi": -0.19}, "moment_within_spheres_of_topmost_atoms_μB": {"Ru": 1.1}, "their_moment_within_spheres_in_the_crystal_μB": {"Ru": 1.06}}, "structure": {"cell": {"a": 6.677, "b": 6.685, "c": 6.745, "alpha": 98.67, "beta": 101.7, "gamma": 100.15}, "sites": [["Bi", "2i", 0.1476, 0.5865, 0.2908], ["Bi", "2i", 0.2913, 0.1429, 0.5837], ["Bi", "2i", 0.4176, 0.7075, 0.8531], ["Ru", "1a", 0, 0, 0], ["O", "2i", 0.0144, 0.7153, 0.9351], ["O", "2i", 0.0716, 0.9769, 0.2895], ["O", "2i", 0.1747, 0.4158, 0.5426], ["O", "2i", 0.2948, 0.0684, 0.9898], ["O", "2i", 0.4256, 0.5514, 0.1772], ["O", "2i", 0.4412, 0.8003, 0.5583]], "relaxed_in": "r²SCAN", "starting_structure": "a calculated one from the Alexandria database", "slab": {"atoms": 114, "thickness_A": 15.4, "surface_cell": {"a": 8.58, "b": 13.49, "gamma": 74.0}}}, "ground_state": {"method": "r²SCAN", "program": "dft", "energy_above_hull_meV_per_atom": 25, "magnetic_order": "antiferromagnetic"}, "notes_on_the_results": {"notes": ["The slab has a gap of 0.13 eV, at whose middle the Fermi level is taken.", "The atoms of so soft a crystal can stay where the learned potential left them, with forces under the limit, so the outer atoms' moves are unsure.", "The remaining notes are on the crystal's structure and ground state.", "The crystal's relaxation began in space group R-3 with 19 atoms in the primitive cell, and didn't keep that symmetry.", "Against the structure on which the magnetic orders were first compared, the lowest one's relaxation strains the crystal by up to 2.0% and shifts atoms by up to 0.12 Å."]}, "run_times": {"this_property": ["The learned potential PET-OMat, first guess at the structure, which DFT may not use (38 atoms): 10 s on 4 vCPUs (AMD EPYC).", "The learned potential PET-OMat, screening and relaxations of candidate slabs, 6 runs: from 9 s (at most 96 atoms) to 6.8 min (at most 149 atoms, 9 faces) on 16 vCPUs, summing to 19 min.", "r²SCAN relaxation in a fixed cell, 3 runs (114 atoms, spin-polarised, cell with vacuum): from 8.8 min (18 k-points, 7 steps) to 11 min (18 k-points, 10 steps) on 16 vCPUs (AMD EPYC), summing to 29 min.", "r²SCAN single point, 3 runs (114 atoms, spin-polarised, cell with vacuum): from 4.5 min to 4.9 min (both of those: 36 k-points) on 32 vCPUs (AMD EPYC), summing to 14 min.", "r²SCAN single point, 3 runs (38 atoms, spin-polarised): from 3.1 min to 3.3 min (both of those: 468 k-points) on 16 vCPUs (AMD EPYC), summing to 9.6 min.", "r²SCAN single point with band energies (114 atoms, 35 k-points, bands at 17 k-points, spin-polarised, cell with vacuum): 6.3 min on 32 vCPUs (AMD EPYC).", "Together these used 26 vCPU-hours.", "These runs were for 3 cuts of its faces together."]}}